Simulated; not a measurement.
{"title": "Co-reactant's ligand exchange, on α-cristobalite SiO₂(101) with 4.9 single silanols per nm²: first TiBr₄ binds at O–H and loses Br as HBr; and in this step NH₃ replaces the grafted group's Br with NH₂, releasing HBr", "sort": "co-reactant's ligand exchange", "process": "Steps of this sort occur in a co-reactant's half-cycle of atomic layer deposition. These molecules and this surface are one of many combinations that were calculated for comparison, and need not be a working process.", "equation": "O–TiBr₃* + NH₃ → O–TiBr₂(NH₂)* + HBr", "notation": "A star marks what is bound to the surface. The atoms before a grafted atom count the surface's hydrogens that its ligands have taken, and it may be bonded to more.", "surface": "α-cristobalite SiO₂(101) with 4.9 single silanols per nm², carrying the product of O–H* + TiBr₄ → O–TiBr₃* + HBr. Its Ti atom is bonded to one O of the face's own", "molecules": ["TiBr₄, titanium tetrabromide", "NH₃, ammonia", "HBr, hydrogen bromide"], "series": [{"series": "on several surfaces: first TiBr₄ binds at X–H and loses Br as HBr; and in this step NH₃ replaces the grafted group's Br with NH₂, releasing HBr", "what_changes": "the surface", "here": "α-cristobalite SiO₂(101) with 4.9 single silanols per nm²"}, {"series": "on α-cristobalite SiO₂(101) with 4.9 single silanols per nm²: first MBr₄ binds at O–H and loses Br as HBr; and in this step NH₃ replaces the grafted group's Br with NH₂, releasing HBr", "what_changes": "the central atom M", "here": "Ti"}, {"series": "on α-cristobalite SiO₂(101) with 4.9 single silanols per nm²: first TiL₄ binds at O–H and loses L as HL; and in this step NH₃ replaces the grafted group's L with NH₂, releasing HL", "what_changes": "the ligand L", "here": "Br"}, {"series": "on α-cristobalite SiO₂(101) with 4.9 single silanols per nm²: first TiBr₄ binds at O–H and loses Br as HBr; and in this step HY replaces the grafted group's Br with Y, releasing HBr", "what_changes": "the molecule HY", "here": "NH₃"}], "method": {"slab": "The slab was cut from the bulk crystal, with two sheets of tetrahedra. Its lowest layers are held at the bulk's places, and their cut bonds are capped with H. Its top was annealed with the learned potential PET-MAD-S 1.6, and r²SCAN+rVV10 then chose among several forms. The cell has r²SCAN+rVV10's own lattice constants. For this record DFT relaxed all but the 40 held atoms of the slab's 115 (TiSi₃₂H₁₅O₆₄Br₃), in a periodic cell of 12.86 by 12.86 Å at 99° (1.63 nm²) that is 25 Å high. Any DFT that went into making the slab beforehand, as for its lattice constants, was done in our DFT code, another plane-wave PAW code.", "dft": "Plane-wave PAW DFT in VASP 6.6.1, with a cutoff of 500 eV, the Γ point alone, Gaussian smearing of 0.01 eV and a dipole correction. Each gas is one molecule in a box, at the same cutoff. The PAW datasets are VASP's Br_GW, H_GW, N_GW_new, O_GW_new, Si and Ti_sv_GW, whose projectors are applied in real space on slabs. Structures were converged on r²SCAN+rVV10's own forces, to 0.03 eV/Å unless a doubt says otherwise, by our optimiser, in which a learned potential only chooses the next point. Each energy is then a single point from a fresh start, with its total moment held at a whole number. Where a closed shell on a slab had orbitals that polarise easily, or a narrow gap, a start with opposed moments was tried too, and a triplet if that won, if the gap was narrow or, in r²SCAN+rVV10, if one atom had filled and empty levels close together. A molecule with a small gap was tried at other total moments. Other methods began from r²SCAN+rVV10's moments, and on a slab kept an open shell's total. The lowest state is given, and that search can miss a lower one. The values in HSE06-D3(BJ), rev-vdW-DF2 and RPBE are such single points on r²SCAN+rVV10's structures, and not those methods' own minima or saddles. RPBE has no dispersion term, so can put a state that dispersion binds, as it does a large adsorbed molecule, far too high. Short launches in RPBE start each run, seed its spins, and print the charges of r²SCAN+rVV10's orbitals, which they then hold still. Their energies and forces, of which VASP can warn, aren't used.", "search": "Paths were searched with the potential PET-MAD (PET-MAD-S 1.6, learned from r²SCAN without spin), with D3(BJ) added. From 9 choices of reacting atoms it relaxed 210 poses with the bonds half made, tried to climb from 33 of them to saddles, and drove the bonds from 20 other starts, and found 20 paths, repeats included. The choices were of these sorts: at the grafted Ti, with the molecule's hydrogen going straight to the Br; at the grafted Ti, with the molecule's proton passed on by an OH bonded to one Si. A second learned potential made 158 further searches for saddles and relaxed 200 poses of the adsorbed gas. 8 of the lowest paths were then tried in DFT. The record gives one that runs downhill from the gas if there is one, and otherwise the lowest, preferring those without side reactions. Each saddle has a negative curvature in DFT, and was followed down on both sides. A lower path, or another reaction altogether, may exist. Any barrier between the gas and the path's start wasn't searched for in DFT.", "clusters": "A value “on a cluster” is the slab's in HSE06-D3(BJ), plus the named method's less HSE06-D3(BJ)'s on H8Br3NO2SiTi, which is cut from each structure around the reacting atoms, with H on its 4 cut bonds. A gas is its own cluster. Those runs are PySCF's, all-electron and scalar-relativistic (X2C), with density fitting and no counterpoise correction. The functionals are in x2c-TZVPPall with added diffuse functions, and the VV10 and rVV10 terms are evaluated on densities that were converged without them. CCSD(T) is on restricted Hartree–Fock orbitals in x2c-TZVPPall, with a frozen core, and without the empty natural orbitals that MP2 and HSE06 hardly fill. MP2 adds those orbitals and the step to x2c-QZVPPall with diffuse functions, without extrapolating. Whatever the cluster leaves out, such as most of a molecule's binding by dispersion, stays the hybrid's. As a test of the cut, the change from r²SCAN+rVV10 to HSE06-D3(BJ) in the barrier differs by 0.02 eV between cluster and slab, or 1% of that value. In six other cases, ωB97M-V's values on a cluster lay a mean 0.07 eV (6%) from its values on the whole slab in our DFT code, mostly binding more, and 0.19 eV (25%) for one adsorption.", "zero_point_terms": "They are harmonic, from the vibrations of 12 atoms at and around the reacting bonds, with all the others held. Each is for r²SCAN+rVV10's own states, and needn't suit a method whose value is between others. DFT's are from central differences of 0.03 Å, which soften the turning of an X–H, so that a free H₂'s or HF's reads up to about 200i cm⁻¹. "}, "known_errors": ["This sort of step missed our check against measurements. Against 4 measured apparent activation energies, of silanes with silica's OH and of water with Al–CH₃, with zero-point terms added, r²SCAN+rVV10 was off by 0.27 eV on average (31% of their mean size), and too low in 2. On the same structures the error was 0.26 eV (30%) in HSE06-D3(BJ), 0.28 eV (33%) in rev-vdW-DF2, 0.48 eV (56%) in RPBE. Of 5 differences over 0.3 eV between those cases, r²SCAN+rVV10 had the right sign in 3, and was off by 0.45 eV (55%) on average. One reference was measured in supercritical CO₂, and one is our slope through two measured rates. No barrier of a metal precursor, or on a nitride, was checked. As a rough test of energies, one molecule's ligand exchanges in r²SCAN+rVV10 released this share of a whole cycle's measured heat, which includes the film's condensation: 72% for Al₂O₃. These checks, and any counts of repeated searches, are from calculations in our DFT code, another code. On our DFT code's structures for 81 cases, VASP's barriers and energies differed from that code's by a mean 0.016 eV in r²SCAN+rVV10 (1.4% of their mean size), by 0.009 eV or less in HSE06-D3(BJ) and RPBE (under 1%), and by 0.031 eV in rev-vdW-DF2 (3%). In the 38 quickest of 64 cases that were repeated whole, r²SCAN+rVV10's values differed by a median 0.013 eV (1%). But three of those searches ended with another path or site, and had values up to fourfold, or 1.5 eV, apart.", "In 97 random steps of this kind, searched with one potential, a second search with twice the tries found a path more than 0.1 eV lower, or one with no barrier, in 16, where barriers averaged 0.9 eV. Three slower ones hadn't ended, and neither search can find a mechanism that wasn't among its routes.", "In our DFT code, a finer k-mesh moved barriers and reaction energies by under 0.01 eV on average (under 1%), and by 0.17 eV at most.", "Energies are electronic ones, extrapolated to no smearing, with no zero-point, thermal or entropy terms and no spin–orbit coupling. They hold for this slab and coverage, and the slab's size wasn't varied for this case."], "reacting_bonds": {"site_and_mechanism": "at the grafted Ti, with the molecule's proton passed on by an OH bonded to one Si", "bonds_to_form": ["Ti112–N116", "H117–O104", "H108–Br115"], "bonds_to_break": ["N116–H117", "O104–H108"], "bonds_free_to_break_or_stay": ["Ti112–Br115"]}, "outcome": "One saddle was found on the path. The path's largest rise is from the adsorbed complex to the products apart.", "values": [{"quantity": "barrier", "definition": "The energy of the saddle less that of the adsorbed complex. The path itself starts 0.07 eV above the latter, and no barrier between those two was calculated.", "eV": {"r²SCAN+rVV10": 1.6, "CCSD(T) on a cluster": 1.83, "HSE06-D3(BJ)": 1.62, "rev-vdW-DF2": 1.51, "RPBE": 1.5, "ωB97M-V on a cluster": 1.78}, "agreement": "The slab's 3 methods with dispersion span 0.11 eV, or 7% of r²SCAN+rVV10's value.", "zero_point_term_to_add_eV": {"r²SCAN+rVV10": -0.24}}, {"quantity": "saddle's energy from the gas", "definition": "The energy of the saddle less that of the reactants apart. It's negative where the saddle lies below the gas's level.", "eV": {"r²SCAN+rVV10": 0.38, "CCSD(T) on a cluster": 0.63, "HSE06-D3(BJ)": 0.41, "rev-vdW-DF2": 0.41, "RPBE": 0.94, "ωB97M-V on a cluster": 0.56}, "agreement": "The slab's 3 methods with dispersion agree on the sign, and span 0.03 eV, or 8% of r²SCAN+rVV10's value. RPBE, without dispersion, has the same sign as r²SCAN+rVV10.", "zero_point_term_to_add_eV": {"r²SCAN+rVV10": -0.11}}, {"quantity": "reverse barrier", "definition": "The energy of the saddle less that of the path's end.", "eV": {"r²SCAN+rVV10": 0.09, "CCSD(T) on a cluster": 0.3, "HSE06-D3(BJ)": 0.14, "rev-vdW-DF2": 0.1, "RPBE": 0.19, "ωB97M-V on a cluster": 0.28}, "agreement": "The slab's 3 methods with dispersion span 0.05 eV.", "zero_point_term_to_add_eV": {"r²SCAN+rVV10": -0.06}}, {"quantity": "largest rise", "definition": "Each method's own largest rise from one state to a later one, between the reactants and the products, among the states that it calculated. In r²SCAN+rVV10 it's from the adsorbed complex to the products apart.", "eV": {"r²SCAN+rVV10": 1.93, "CCSD(T) on a cluster": 1.89, "HSE06-D3(BJ)": 1.94, "rev-vdW-DF2": 1.8, "RPBE": 1.5, "ωB97M-V on a cluster": 1.87}, "agreement": "The slab's 3 methods with dispersion span 0.14 eV, or 7% of r²SCAN+rVV10's value.", "zero_point_term_to_add_eV": {"r²SCAN+rVV10": -0.24}}, {"quantity": "adsorption energy", "definition": "The energy of the adsorbed complex less that of the reactants apart. It's negative where the gas binds, before it reacts. Only places near the reacting sites were searched.", "eV": {"r²SCAN+rVV10": -1.22, "CCSD(T) on a cluster": -1.2, "HSE06-D3(BJ)": -1.22, "rev-vdW-DF2": -1.09, "RPBE": -0.57, "ωB97M-V on a cluster": -1.22}, "agreement": "The slab's 3 methods with dispersion agree on the sign, and span 0.13 eV, or 11% of r²SCAN+rVV10's value. RPBE, without dispersion, has the same sign as r²SCAN+rVV10.", "zero_point_term_to_add_eV": {"r²SCAN+rVV10": 0.13}}, {"quantity": "reaction energy", "definition": "The energy of the products apart less that of the reactants apart. It's negative where the step releases energy. The surface after was relaxed from this path's end, and may not be in its lowest form.", "eV": {"r²SCAN+rVV10": 0.71, "CCSD(T) on a cluster": 0.69, "HSE06-D3(BJ)": 0.72, "rev-vdW-DF2": 0.71, "RPBE": 0.71, "ωB97M-V on a cluster": 0.64}, "agreement": "The slab's 3 methods with dispersion agree on the sign, and span 0.01 eV, or 1% of r²SCAN+rVV10's value. RPBE, without dispersion, has the same sign as r²SCAN+rVV10.", "zero_point_term_to_add_eV": {"r²SCAN+rVV10": -0.1}}, {"quantity": "reaction energy to the lowest product found", "definition": "The same equation's energy, to the lowest product of a separate search over sites and conformers, which a learned potential proposed and DFT relaxed. No path to that product was calculated. This case's series take this value. Its route or site, before it relaxed: at the grafted Ti, with the molecule's hydrogen going straight to the Br. In it Ti112 is bonded to O98, N116, Br114 and Br113; N116 is bonded to H118, H119 and Ti112.", "eV": {"r²SCAN+rVV10": 0.63, "HSE06-D3(BJ)": 0.64, "rev-vdW-DF2": 0.64, "RPBE": 0.65}, "agreement": "The slab's 3 methods with dispersion agree on the sign, and span 0.01 eV, or 2% of r²SCAN+rVV10's value. RPBE, without dispersion, has the same sign as r²SCAN+rVV10."}, {"quantity": "reaction energy before anything leaves", "definition": "The energy of the path's end less that of the reactants apart.", "eV": {"r²SCAN+rVV10": 0.29, "CCSD(T) on a cluster": 0.33, "HSE06-D3(BJ)": 0.27, "rev-vdW-DF2": 0.31, "RPBE": 0.74, "ωB97M-V on a cluster": 0.28}, "agreement": "The slab's 3 methods with dispersion agree on the sign, and span 0.04 eV, or 14% of r²SCAN+rVV10's value. RPBE, without dispersion, has the same sign as r²SCAN+rVV10.", "zero_point_term_to_add_eV": {"r²SCAN+rVV10": -0.05}}, {"quantity": "desorption energy of what leaves", "definition": "The energy of the products apart less that of the path's end. It includes the surface's relaxation afterwards, and no barrier to it was searched for.", "eV": {"r²SCAN+rVV10": 0.42, "CCSD(T) on a cluster": 0.36, "HSE06-D3(BJ)": 0.45, "rev-vdW-DF2": 0.4, "RPBE": -0.03, "ωB97M-V on a cluster": 0.36}, "agreement": "The slab's 3 methods with dispersion agree on the sign, and span 0.05 eV, or 12% of r²SCAN+rVV10's value.", "zero_point_term_to_add_eV": {"r²SCAN+rVV10": -0.05}}], "rate_constants": {"about": "log₁₀ of rates in s⁻¹ over one saddle at one site, by harmonic transition-state theory. Each takes its method's energies, and r²SCAN+rVV10's quantum vibrations of the atoms that the zero-point terms cover, with those under 50 cm⁻¹ raised to that. The spread is that of the methods with dispersion. It isn't the whole error, since tunnelling, other paths, anharmonic motion and the other atoms' entropy are left out. None is given where a barrier is too low for the theory, or from a molecule that the method binds by under 3kT. They haven't been checked against measurements, and aren't rates of growth or etching.", "tables": [{"of": "From the gas over the saddle. It's for a free site and an ideal gas at 1 Torr, and holds while adsorbed molecules mostly desorb again. None is given where they would mostly fill the site. The products lie above this saddle, so the whole step can be far slower.", "rates": [{"celsius": 200, "log10_per_second": {"r²SCAN+rVV10": null, "CCSD(T) on a cluster": null, "HSE06-D3(BJ)": null, "rev-vdW-DF2": -1.4, "RPBE": -7.0, "ωB97M-V on a cluster": null}}, {"celsius": 300, "log10_per_second": {"r²SCAN+rVV10": -0.6, "CCSD(T) on a cluster": -2.8, "HSE06-D3(BJ)": -0.8, "rev-vdW-DF2": -0.9, "RPBE": -5.5, "ωB97M-V on a cluster": -2.2}, "spread_in_decades": 2.2}, {"celsius": 400, "log10_per_second": {"r²SCAN+rVV10": -0.3, "CCSD(T) on a cluster": -2.1, "HSE06-D3(BJ)": -0.5, "rev-vdW-DF2": -0.5, "RPBE": -4.4, "ωB97M-V on a cluster": -1.6}, "spread_in_decades": 1.8}]}, {"of": "From the adsorbed complex over the saddle. The molecule can desorb instead, so this doesn't rank gases by how readily they react. The products lie above this saddle, so the whole step can be far slower.", "rates": [{"celsius": 100, "log10_per_second": {"r²SCAN+rVV10": -5.7, "CCSD(T) on a cluster": -8.8, "HSE06-D3(BJ)": -6.1, "rev-vdW-DF2": -4.5, "RPBE": -4.5, "ωB97M-V on a cluster": -8.3}, "spread_in_decades": 4.3}, {"celsius": 200, "log10_per_second": {"r²SCAN+rVV10": -1.9, "CCSD(T) on a cluster": -4.3, "HSE06-D3(BJ)": -2.2, "rev-vdW-DF2": -0.9, "RPBE": -0.9, "ωB97M-V on a cluster": -3.9}, "spread_in_decades": 3.4}, {"celsius": 300, "log10_per_second": {"r²SCAN+rVV10": 0.6, "CCSD(T) on a cluster": -1.4, "HSE06-D3(BJ)": 0.4, "rev-vdW-DF2": 1.4, "RPBE": 1.4, "ωB97M-V on a cluster": -1.0}, "spread_in_decades": 2.8}, {"celsius": 400, "log10_per_second": {"r²SCAN+rVV10": 2.4, "CCSD(T) on a cluster": 0.7, "HSE06-D3(BJ)": 2.2, "rev-vdW-DF2": 3.1, "RPBE": 3.1, "ωB97M-V on a cluster": 1.0}, "spread_in_decades": 2.4}]}, {"of": "Backwards from the path's end over the saddle. The molecule can desorb instead, so this doesn't rank gases by how readily they react.", "rates": [{"celsius": 100, "log10_per_second": {"r²SCAN+rVV10": null, "CCSD(T) on a cluster": 8.7, "HSE06-D3(BJ)": 11.0, "rev-vdW-DF2": 11.5, "RPBE": null, "ωB97M-V on a cluster": 9.0}}, {"celsius": 200, "log10_per_second": {"r²SCAN+rVV10": null, "CCSD(T) on a cluster": 9.4, "HSE06-D3(BJ)": 11.2, "rev-vdW-DF2": 11.5, "RPBE": null, "ωB97M-V on a cluster": 9.6}}, {"celsius": 300, "log10_per_second": {"r²SCAN+rVV10": null, "CCSD(T) on a cluster": 9.8, "HSE06-D3(BJ)": 11.3, "rev-vdW-DF2": 11.6, "RPBE": null, "ωB97M-V on a cluster": 10.0}}, {"celsius": 400, "log10_per_second": {"r²SCAN+rVV10": null, "CCSD(T) on a cluster": 10.1, "HSE06-D3(BJ)": 11.3, "rev-vdW-DF2": 11.6, "RPBE": null, "ωB97M-V on a cluster": 10.3}}]}]}, "notes": ["HSE06-D3(BJ)'s exact exchange is on VASP's coarser grid (PRECFOCK = Fast). "], "states": {"about": "All of these are r²SCAN+rVV10's, unless a key names another method. An atom's number is its place in the cell, and a bonded neighbour is any atom within about 1.3 times the sum of the covalent radii, which at a saddle can be a mere contact. Energies count from the surface before the step, with any arriving gas far away. An imaginary wavenumber is from DFT's curvature along a direction that the optimiser's model gave, so its size is roughly a lower limit. Stiff vibrations are the harmonic ones above 1300 cm⁻¹, of the atoms around the reacting bonds alone. A slab's gap and edges are those of the whole thin slab at its k-points, surface states and underside included, so they aren't the material's own. Where a molecule has no bound empty level, its LUMO is a state of its box. The dipole is the whole cell's, and is positive where its positive end is on top. Bader's charges are from VASP's smooth valence density, in basins that critic2 found, and in tests lay up to 0.23 e from those of our DFT code (about 6% of Si's, and 10% of H's). ", "in_order": [{"state": "the surface before the step", "is": "a minimum", "lengths_Å": {"H108–Br115": 4.09, "O104–H108": 0.97, "Ti112–Br115": 2.35}, "stiff_vibrations_per_cm": [3753], "bonded_neighbours_Å": {"O104": "H108 0.97, Si81 1.62", "H108": "O104 0.97", "Ti112": "O98 1.76, Br114 2.33, Br113 2.33, Br115 2.35", "Br115": "Ti112 2.35"}, "bader_charges_e": {"O104": -1.49, "H108": 0.69, "Ti112": 1.98, "Br115": -0.5}, "gap_eV": {"r²SCAN+rVV10": 3.53, "HSE06-D3(BJ)": 4.44}, "band_edges_from_the_vacuum_eV": {"r²SCAN+rVV10": {"highest_filled": -7.87, "lowest_empty": -4.33}, "HSE06-D3(BJ)": {"highest_filled": -8.37, "lowest_empty": -3.92}}, "dipole_e_Å": -0.15}, {"state": "the arriving gas", "is": "a molecule of NH₃", "lengths_Å": {"N116–H117": 1.01}, "stiff_vibrations_per_cm": [1663, 1665, 3449, 3570, 3574], "bonded_neighbours_Å": {"N116": "H118 1.01, H117 1.01, H119 1.01", "H117": "N116 1.01"}, "bader_charges_e": {"N116": -1.23, "H117": 0.41}, "homo_lumo_gap_eV": {"r²SCAN+rVV10": 6.21, "HSE06-D3(BJ)": 6.75}}, {"state": "the adsorbed complex", "is": "a minimum off the path, the lowest that was found with the gas whole, which may lie at another site", "energy_eV": -1.22, "lengths_Å": {"N116–H117": 1.02, "N116–Ti112": 2.25, "H119–Ti112": 2.77}, "stiff_vibrations_per_cm": [1634, 1644, 3379, 3470, 3520, 3640], "bonded_neighbours_Å": {"Ti112": "O98 1.77, N116 2.25, Br113 2.38, Br114 2.38, Br115 2.47", "N116": "H119 1.02, H118 1.02, H117 1.02, Ti112 2.25", "H117": "N116 1.02", "H119": "N116 1.02"}, "bader_charges_e": {"Ti112": 2.05, "N116": -1.3, "H117": 0.48, "H119": 0.48, "sum over the atoms from the gas": 0.12}, "gap_eV": {"r²SCAN+rVV10": 2.9, "HSE06-D3(BJ)": 3.86}, "dipole_e_Å": -0.24}, {"state": "the path's start", "is": "a minimum", "energy_eV": -1.15, "lengths_Å": {"Ti112–N116": 2.22, "H117–O104": 1.95, "H108–Br115": 2.55, "N116–H117": 1.03, "O104–H108": 0.97, "Ti112–Br115": 2.46}}, {"state": "the saddle", "is": "a saddle", "energy_eV": 0.38, "lengths_Å": {"Ti112–N116": 1.94, "H117–O104": 1.08, "H108–Br115": 1.7, "N116–H117": 1.49, "O104–H108": 1.21, "Ti112–Br115": 4.36}, "angles_deg": {"H117–N116–Ti112": 113, "Br115–Ti112–N116": 71, "N116–H117–O104": 172, "H108–O104–H117": 102, "O104–H108–Br115": 175, "Ti112–Br115–H108": 60}, "imaginary_wavenumber_per_cm": 421, "stiff_vibrations_per_cm": [1465, 1524, 1916, 3338, 3481], "bonded_neighbours_Å": {"O104": "H117 1.08, H108 1.21, Si81 1.65", "H108": "O104 1.21, Br115 1.70", "Ti112": "O98 1.78, N116 1.94, Br113 2.32, Br114 2.33", "Br115": "H108 1.70", "N116": "H118 1.02, H119 1.03, Ti112 1.94", "H117": "O104 1.08"}, "bader_charges_e": {"O104": -1.44, "H108": 0.49, "Ti112": 2.04, "Br115": -0.59, "N116": -1.42, "H117": 0.65}, "gap_eV": {"r²SCAN+rVV10": 2.23, "HSE06-D3(BJ)": 3.36}, "dipole_e_Å": -0.28}, {"state": "the path's end", "is": "a minimum", "energy_eV": 0.29, "lengths_Å": {"Ti112–N116": 1.89, "H117–O104": 0.99, "H108–Br115": 1.46, "N116–H117": 1.85, "O104–H108": 1.8, "Ti112–Br115": 4.95}, "stiff_vibrations_per_cm": [1510, 2180, 3248, 3371, 3510], "bonded_neighbours_Å": {"O104": "H117 0.99, Si81 1.62", "H108": "Br115 1.46", "Ti112": "O98 1.78, N116 1.89, Br113 2.34, Br114 2.35", "Br115": "H108 1.46", "N116": "H118 1.02, H119 1.02, Ti112 1.89", "H117": "O104 0.99"}, "bader_charges_e": {"O104": -1.5, "H108": 0.25, "Ti112": 2.04, "Br115": -0.27, "N116": -1.4, "H117": 0.69}, "gap_eV": {"r²SCAN+rVV10": 3.44, "HSE06-D3(BJ)": 4.47}, "dipole_e_Å": -0.11}, {"state": "the surface after the step", "is": "a minimum", "lengths_Å": {"Ti112–N116": 1.87, "H117–O104": 0.97, "N116–H117": 1.96}, "stiff_vibrations_per_cm": [1506, 3388, 3514, 3518], "bonded_neighbours_Å": {"O104": "H117 0.97, Si81 1.60", "Ti112": "O98 1.77, N116 1.87, Br114 2.35, Br113 2.37", "N116": "H118 1.02, H119 1.02, Ti112 1.87", "H117": "O104 0.97"}, "bader_charges_e": {"O104": -1.51, "Ti112": 2.05, "N116": -1.37, "H117": 0.69}, "gap_eV": {"r²SCAN+rVV10": 3.47, "HSE06-D3(BJ)": 4.5}, "band_edges_from_the_vacuum_eV": {"r²SCAN+rVV10": {"highest_filled": -7.46, "lowest_empty": -3.99}, "HSE06-D3(BJ)": {"highest_filled": -8.02, "lowest_empty": -3.51}}, "dipole_e_Å": -0.07}, {"state": "the leaving gas", "is": "a molecule of HBr", "lengths_Å": {"H108–Br115": 1.42}, "stiff_vibrations_per_cm": [2647], "bonded_neighbours_Å": {"H108": "Br115 1.42", "Br115": "H108 1.42"}, "bader_charges_e": {"H108": 0.13, "Br115": -0.13}, "homo_lumo_gap_eV": {"r²SCAN+rVV10": 6.78, "HSE06-D3(BJ)": 7.31}}]}, "structures": {"about": "Positions in Å of the reacting groups and the atoms that hold them, with the vacuum along +z. The slab is periodic in its plane, so two bonded atoms may be printed a cell apart. The minima and saddles are r²SCAN+rVV10's.", "the path's start": "Si81 5.13 12.29 12.80; O98 1.21 11.15 13.83; O104 4.94 11.61 14.26; H108 4.65 12.20 14.98; Ti112 1.16 11.02 15.58; Br113 -0.78 12.36 16.12; Br114 0.17 8.96 16.30; Br115 2.72 12.63 16.59; N116 2.99 9.77 15.48; H117 3.74 10.24 14.97; H118 3.35 9.52 16.40; H119 2.81 8.89 15.00", "the saddle": "Si81 5.12 12.32 12.80; O98 1.25 11.11 13.86; O104 4.92 11.85 14.37; H108 4.54 12.81 15.02; Ti112 1.59 10.46 15.48; Br113 1.07 11.91 17.22; Br114 0.38 8.47 15.73; Br115 3.88 14.14 15.83; N116 3.48 10.04 15.46; H117 4.29 11.07 14.75; H118 3.91 10.00 16.39; H119 3.78 9.20 14.96", "the path's end": "Si81 5.11 12.29 12.82; O98 1.27 11.14 13.83; O104 5.00 11.80 14.37; H108 4.63 13.32 15.24; Ti112 1.53 10.53 15.48; Br113 1.37 12.21 17.11; Br114 -0.01 8.79 15.82; Br115 4.26 14.66 15.70; N116 3.29 9.85 15.50; H117 4.34 11.13 14.68; H118 3.75 9.73 16.40; H119 3.65 9.14 14.85"}, "run_times": ["search for the lowest product with the learned potential PET-MAD and D3(BJ), 2 runs (117 to 119 atoms): 458 to 640 s each on 16 vCPUs (AMD EPYC).", "first guesses at the step's saddles with the learned potential PET-MAD and D3(BJ), 2 runs (117 to 119 atoms): 419 to 438 s each on 16 vCPUs (AMD EPYC).", "relaxations with a learned potential, and not DFT, 3 runs (115 to 119 atoms): 26 to 59 s each on one shared H100.", "checks of the proposed structures with the learned potential PET-MAD and D3(BJ), 3 runs (117 to 119 atoms): 41 to 355 s each on 8 vCPUs (AMD EPYC).", "search for the step's paths with the learned potential PET-MAD and D3(BJ) (119 atoms): 4,696 s on 16 vCPUs (AMD EPYC).", "searches for saddles and their ends with a learned potential, and not DFT, 3 runs (119 atoms): 33 to 224 s each on one shared H100.", "single points of a molecule or a capped cluster in HSE06-D3(BJ), ωB97M-V, r²SCAN+rVV10, in a triple-zeta basis, in PySCF, 4 runs (2 to 14 atoms): 7 to 127 s each on 8 vCPUs (AMD EPYC, Intel Xeon).", "CCSD(T) of a molecule or a capped cluster in a triple-zeta basis, with MP2 in a quadruple-zeta one, in PySCF, 2 runs (12 to 14 atoms): 987 to 1,544 s each on 16 vCPUs (AMD EPYC, Intel Xeon).", "CCSD(T) of a molecule or a capped cluster in a triple-zeta basis, with MP2 in a quadruple-zeta one, in PySCF, 2 runs (2 to 4 atoms): 7 to 8 s each on 8 vCPUs (Intel Xeon).", "single points of a molecule or a capped cluster in HSE06-D3(BJ), ωB97M-V, r²SCAN+rVV10, in a triple-zeta basis, in PySCF, 3 runs (16 atoms): 109 to 136 s each on 16 vCPUs (AMD EPYC, Intel Xeon).", "CCSD(T) of a molecule or a capped cluster in a triple-zeta basis, with MP2 in a quadruple-zeta one, in PySCF, in which at least one calculation stopped for want of memory, 3 runs (16 atoms): 52 to 69 s each on 16 vCPUs (AMD EPYC, Intel Xeon).", "CCSD(T) of a molecule or a capped cluster in a triple-zeta basis, with MP2 in a quadruple-zeta one, in PySCF, 3 runs (16 atoms): 1,543 to 3,089 s each on 32 vCPUs (AMD EPYC, Intel Xeon)."]}